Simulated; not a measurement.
{"formula": "Fe2TeO6", "space_group": "P4_2/mnm", "property": "phonon spectrum", "method": {"name": "harmonic phonons by finite displacements in r²SCAN+U", "program": "The DFT code for the forces and phonopy 4.13 for the interpolation, with our own scripts for the force constants and sums", "known_error": "In our tests of r²SCAN on magnetic insulators, mostly with a U, the highest optical frequency at Γ, without any longitudinal shift, was typically 1% from the measured one and at worst 35% (17 crystals), and the entropy, which lacks the spins' part, up to 22% too low (4)."}, "notes": ["The force constants are from frozen waves at 8 distinct wavevectors, on a superlattice that is at least 13 Å across.", "The LO–TO splitting is from Born charges and ε∞ found by perturbation theory with PBEsol+U, on the crystal as relaxed in PBEsol+U, with a U of 3.5 eV on Fe, so the longitudinal modes and the highest frequency are less sure than the rest.", "The sums over the modes are given whether or not the crystal survives to each temperature, and leave out anharmonicity, thermal expansion and the spins' part.", "An instability between the calculated wavevectors could be missed, as could a weak one to a uniform strain.", "The Debye temperature is that of a Debye spectrum with the same mean frequency, and can lie far from the usual one, which rests on the sound waves.", "The dispersion's lines are in the reciprocal axes of the conventional cell, and run from Γ up to the wave that doubles the primitive cell. A point with * is interpolated, which is least sure for the lowest branches, and can make a real mode imaginary. At ζ = 0 the longitudinal modes have their shift for that direction.", "The values leave out spin–orbit coupling.", "The remaining notes are on the crystal's structure and ground state.", "In our tests on oxides, the gap in r²SCAN with a U missed measured ones by 0.5 eV on average, and was about as often too wide as too narrow.", "r²SCAN+U can choose the wrong magnetic order, or give one to a crystal that really has none."], "values": {"has_imaginary_modes": false, "highest_frequency_cm-1": 765, "optical_frequencies_at_gamma_cm-1": [118, 118, 126, 144, 144, 171, 189, 233, 233, 233, 233, 262, 268, 269, 269, 291, 291, 302, 302, 307, 311, 315, 331, 343, 343, 393, 413, 413, 413, 421, 455, 455, 478, 478, 513, 544, 548, 574, 586, 586, 596, 596, 612, 612, 621, 627, 630, 718, 731, 738, 762], "frequencies_at_zone_boundary_cm-1": {"Z": [72, 72, 75, 75, 147, 147, 153, 153, 162, 162, 207, 207, 239, 239, 252, 252, 268, 268, 288, 288, 302, 302, 317, 317, 334, 334, 350, 350, 405, 405, 418, 418, 449, 449, 480, 480, 523, 523, 559, 559, 583, 583, 601, 601, 610, 610, 626, 626, 640, 640, 732, 732, 754, 754], "M": [103, 103, 133, 133, 136, 136, 138, 138, 204, 204, 214, 214, 250, 250, 264, 264, 276, 276, 281, 281, 302, 302, 310, 310, 319, 319, 335, 335, 398, 398, 415, 415, 442, 442, 486, 486, 501, 501, 507, 507, 516, 516, 592, 592, 593, 593, 611, 611, 724, 724, 725, 725, 745, 745], "A": [114, 114, 114, 114, 136, 136, 187, 187, 214, 214, 226, 226, 233, 233, 250, 250, 258, 258, 264, 264, 276, 276, 310, 310, 344, 344, 350, 350, 395, 395, 420, 420, 449, 449, 483, 483, 492, 492, 508, 508, 520, 520, 586, 586, 603, 603, 607, 607, 719, 719, 734, 734, 742, 742], "X": [126, 126, 158, 158, 166, 166, 167, 167, 183, 183, 186, 186, 232, 232, 239, 239, 264, 264, 289, 289, 290, 290, 321, 321, 328, 328, 365, 365, 383, 383, 390, 390, 466, 466, 482, 482, 484, 484, 516, 516, 526, 526, 608, 608, 631, 631, 660, 660, 698, 698, 712, 712, 760, 760], "R": [135, 135, 152, 152, 167, 167, 172, 172, 184, 184, 197, 197, 235, 235, 239, 239, 274, 274, 279, 279, 285, 285, 286, 286, 341, 341, 363, 363, 385, 385, 399, 399, 457, 457, 482, 482, 498, 498, 517, 517, 522, 522, 608, 608, 633, 633, 651, 651, 695, 695, 734, 734, 745, 745]}, "dispersion_cm-1": {"(ζ, 0, 0)": {"ζ = 0": [0, 0, 0, 118, 118, 126, 144, 144, 171, 189, 233, 233, 233, 249, 262, 268, 269, 288, 291, 291, 302, 307, 311, 315, 324, 331, 343, 383, 393, 413, 413, 413, 421, 455, 455, 478, 505, 513, 544, 548, 574, 586, 586, 596, 596, 612, 621, 627, 630, 718, 731, 735, 738, 762], "ζ = 1/4*": [73, 98, 120, 128, 137, 140, 154, 159, 166, 192, 209, 212, 231, 233, 260, 262, 271, 274, 284, 291, 301, 312, 317, 321, 323, 333, 342, 380, 383, 392, 401, 404, 451, 459, 459, 478, 496, 504, 525, 535, 536, 554, 599, 610, 617, 626, 630, 640, 675, 714, 714, 732, 747, 763], "ζ = 1/2": [126, 126, 158, 158, 166, 166, 167, 167, 183, 183, 186, 186, 232, 232, 239, 239, 264, 264, 289, 289, 290, 290, 321, 321, 328, 328, 365, 365, 383, 383, 390, 390, 466, 466, 482, 482, 484, 484, 516, 516, 526, 526, 608, 608, 631, 631, 660, 660, 698, 698, 712, 712, 760, 760]}, "(ζ, ζ, 0)": {"ζ = 0": [0, 0, 0, 118, 118, 126, 144, 144, 171, 189, 233, 233, 233, 249, 262, 268, 269, 288, 291, 291, 302, 307, 311, 315, 324, 331, 343, 383, 393, 413, 413, 413, 421, 455, 455, 478, 505, 513, 544, 548, 574, 586, 586, 596, 596, 612, 621, 627, 630, 718, 731, 735, 738, 762], "ζ = 1/4": [72, 96, 123, 140, 150, 159, 171, 172, 181, 183, 198, 208, 229, 235, 244, 261, 268, 274, 284, 298, 300, 306, 308, 317, 321, 333, 345, 366, 385, 388, 402, 414, 442, 461, 473, 481, 494, 496, 512, 515, 546, 555, 589, 596, 610, 610, 629, 661, 695, 696, 725, 731, 746, 764], "ζ = 1/2": [103, 103, 133, 133, 136, 136, 138, 138, 204, 204, 214, 214, 250, 250, 264, 264, 276, 276, 281, 281, 302, 302, 310, 310, 319, 319, 335, 335, 398, 398, 415, 415, 442, 442, 486, 486, 501, 501, 507, 507, 516, 516, 592, 592, 593, 593, 611, 611, 724, 724, 725, 725, 745, 745]}, "(0, 0, ζ)": {"ζ = 0": [0, 0, 0, 118, 118, 126, 144, 144, 171, 189, 233, 233, 233, 233, 262, 268, 269, 269, 291, 291, 302, 302, 307, 311, 331, 335, 343, 343, 393, 413, 413, 413, 455, 455, 478, 478, 513, 534, 548, 574, 586, 586, 596, 596, 612, 612, 621, 627, 630, 633, 731, 731, 738, 762], "ζ = 1/4*": [38, 38, 77, 102, 102, 134, 154, 154, 176, 180, 216, 216, 232, 247, 247, 269, 269, 279, 280, 289, 289, 309, 309, 322, 330, 340, 340, 350, 398, 411, 415, 415, 452, 452, 479, 479, 516, 530, 552, 568, 584, 584, 598, 598, 611, 611, 623, 627, 635, 637, 730, 733, 744, 760], "ζ = 1/2": [72, 72, 75, 75, 147, 147, 153, 153, 162, 162, 207, 207, 239, 239, 252, 252, 268, 268, 288, 288, 302, 302, 317, 317, 334, 334, 350, 350, 405, 405, 418, 418, 449, 449, 480, 480, 523, 523, 559, 559, 583, 583, 601, 601, 610, 610, 626, 626, 640, 640, 732, 732, 754, 754]}}, "density_of_states": {"bin_width_cm-1": 40, "percent_of_modes": [0, 1, 3, 8, 8, 6, 9, 10, 6, 6, 3, 6, 8, 4, 2, 8, 2, 4, 6, 1]}, "mean_frequency_cm-1": 392, "mean_frequency_by_element_cm-1": {"Fe": 247, "Te": 254, "O": 463}, "debye_temperature_of_the_mean_frequency_K": 752, "widest_gap_cm-1": 0, "zero_point_energy_meV_per_atom": 72.9, "vibrational_free_energy_meV_per_atom": {"50 K": 73, "100 K": 72, "200 K": 65, "298 K": 52, "600 K": -24, "1000 K": -180}, "vibrational_entropy_J_per_K_mol_atoms": {"50 K": 0.5, "100 K": 3.0, "200 K": 9.9, "298 K": 16.4, "600 K": 31.0, "1000 K": 43.1}, "isochoric_heat_capacity_J_per_K_mol_atoms": {"50 K": 1.6, "100 K": 6.2, "200 K": 14.0, "298 K": 18.3, "600 K": 22.9, "1000 K": 24.2}, "isochoric_specific_heat_at_298_K_J_per_g_K": 0.492, "mean_on_site_force_constant_N_per_m": {"Fe": 237, "Te": 678, "O": 232}, "rms_displacement_along_one_axis_at_298_K_Å": {"Fe": 0.063, "Te": 0.05, "O": 0.072}, "rms_displacement_along_one_axis_at_0_K_Å": {"Fe": 0.038, "Te": 0.027, "O": 0.053}, "rms_displacement_by_axis_at_298_K_Å": {"Fe": {"c": 0.055, "perpendicular to c": 0.066}, "Te": {"c": 0.046, "perpendicular to c": 0.051}, "O": {"c": 0.064, "perpendicular to c": 0.076}}}, "measured": ["The measured highest Raman-active phonon that isn't an LO mode is 785 cm⁻¹, at 300 K, by Raman spectroscopy (Pal et al., arXiv:2107.06269, 2021).", "A measured frequency includes anharmonicity, which a harmonic one leaves out, and a mode that the measurement doesn't see can lie higher.", "Measured: highest zone-centre phonon 785 cm⁻¹ (inverse trirutile, ceramic, Raman spectroscopy)."], "structure": {"cell": {"a": 4.618, "c": 9.126}, "sites": [["Fe", "4e", 0, 0, 0.3348], ["Te", "2a", 0, 0, 0], ["O", "4f", 0.2961, 0.2961, 0], ["O", "8j", 0.3077, 0.3077, 0.3396]], "relaxed_in": "r²SCAN+U (U = 2.5 eV on Fe)", "starting_structure": "a measured one from the Crystallography Open Database"}, "ground_state": {"method": "r²SCAN+U", "program": "dft", "energy_above_hull_meV_per_atom": 0, "magnetic_order": "antiferromagnetic"}, "notes_on_the_results": {"notes": ["The optical frequencies at Γ are without the shift of the longitudinal modes, which takes none above the highest.", "The zone's boundary is listed only where a wave doubles the cell. The softest mode there has 40% of its kinetic energy on Te, 37% on Fe and 23% on O, and moves the atoms mostly perpendicular to c.", "The spectrum has no gap wider than 6 cm⁻¹.", "The forces are those of its calculated antiferromagnetic order at 0 K."]}, "run_times": {"this_property": ["r²SCAN+U single point (18 atoms, 128 k-points, spin-polarised): 65 s on 4 vCPUs (AMD EPYC).", "r²SCAN+U single point, 25 runs (spin-polarised): from 24 s (18 atoms, 128 k-points) to 67 s (36 atoms, 64 k-points) on 16 vCPUs (AMD EPYC), summing to 19 min.", "r²SCAN+U single point, 34 runs (spin-polarised): from 39 s (36 atoms, 64 k-points) to 2.8 min (72 atoms, 32 k-points) on 16 vCPUs (AMD EPYC), summing to 47 min.", "PBEsol+U single point, 2 runs (18 atoms, spin-polarised): 22 s (75 k-points) and 47 s (192 k-points) on 4 vCPUs (AMD EPYC).", "PBEsol+U relaxation (18 atoms, 75 k-points, spin-polarised, 5 steps): 40 s on 4 vCPUs (AMD EPYC).", "PBEsol+U single point with band energies (18 atoms, 192 k-points, bands at 59 k-points, spin-polarised): 18 s on 16 vCPUs (AMD EPYC).", "PBEsol+U single point with band energies (18 atoms, 192 k-points, bands at 14 k-points, spin-polarised): 55 s on 4 vCPUs (AMD EPYC).", "PBEsol+U DFPT permittivity and Born charges with their ground state (18 atoms, 72 k-points, 576-point k-mesh for the field's response in a reduced basis, spin-polarised): 6.1 min on 16 vCPUs (AMD EPYC).", "phonopy, phonon spectrum and thermal properties from given force constants (18 atoms): 2 s on 4 vCPUs (AMD EPYC).", "phonopy, phonon density of states from given force constants (18 atoms): 2 s on 4 vCPUs (AMD EPYC).", "phonopy, phonon dispersion from given force constants (18 atoms): 2 s on 4 vCPUs (AMD EPYC).", "Together these used 20 vCPU-hours."]}}